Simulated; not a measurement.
{"formula": "IrZn7", "space_group": "Fm-3m", "property": "Mössbauer parameters", "of": {"nucleus": "193Ir"}, "method": {"name": "r²SCAN", "program": "dft", "known_error": "In our tests its isomer shifts missed 7 measured ones by 0.12 mm/s on average, of a range of 2.5, but none was in an alloy."}, "notes": ["The parameters are for atoms at rest. They are calculated with harder PAW data than usual. Velocities are for the γ ray of 73 keV.", "The isomer shift is against Ir metal, from the density at the nucleus by a straight line that is fitted to the measured shifts of 7 sites. So few sites make the known error itself unsure, and five of them are complex ions, which we calculated in salts of our own choice.", "The values leave out spin–orbit coupling."], "structure": {"cell": {"a": 7.607}, "sites": [["Ir", "4a", 0, 0, 0], ["Zn", "4b", 0.5, 0.5, 0.5], ["Zn", "24d", 0, 0.25, 0.25]], "relaxed_in": "r²SCAN", "starting_structure": "a calculated one from the Alexandria database"}, "values": {"sites": {"Ir": {"isomer_shift_mm_per_s": -1.37, "quadrupole_splitting_mm_per_s": 0}}}, "ground_state": {"method": "r²SCAN", "program": "dft", "energy_above_hull_meV_per_atom": 74, "magnetic_order": "none"}, "notes_on_the_results": {"notes": ["By Löwdin's projections, Ir's d orbitals hold 8.63 electrons. These counts move charge from anions to cations, so they compare only between sites with like neighbours, and to about 0.03 electron."]}, "run_times": {"this_property": ["r²SCAN single point with electric field gradients, 2 runs (8 atoms, 800 eV cutoff): 29 s (12×12×12 k-mesh) and 49 s (15×15×15 k-mesh) on 4 vCPUs (AMD EPYC).", "r²SCAN single point (8 atoms, 9×9×9 k-mesh): 10 s on 4 vCPUs (AMD EPYC).", "Together these used 5.9 vCPU-minutes."]}}